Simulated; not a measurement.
{"formula": "C18H14Cl2CoN2", "space_group": "P2/c", "property": "magnetic ground state among collinear orders", "method": {"name": "r²SCAN+rVV10", "program": "dft", "known_error": "On insulators without a U in our tests, it told rightly whether a magnet has a net moment or is an antiferromagnet in 124 of 135, missed measured ordered moments by 0.4 μB on average, and gave an order to 9 of 22 that really have none. Its competing phases and elements may have used any of our builds. Put on one zero, their energies agreed within 0.13 meV per atom in nine of ten, but about one magnetic run in fifty ended in another state."}, "notes": ["The moments are spins alone, and a site's is that within a sphere whose radius is about 0.4 of its atom's shortest bond.", "Without a U, the gap in r²SCAN+rVV10 of a compound with moments on an open d shell can be several times too narrow."], "caution": "Some of these results are doubtful; see the notes after them.", "structure": {"cell": {"a": 7.439, "b": 7.004, "c": 16.288, "beta": 117.58}, "sites": [["N", "4g", 0.1415, 0.0179, 0.3629], ["H", "4g", 0.0654, 0.359, 0.4078], ["H", "4g", 0.1581, 0.4682, 0.5671], ["H", "4g", 0.165, 0.1972, 0.7823], ["H", "4g", 0.3274, 0.2541, 0.6997], ["H", "4g", 0.3419, 0.4226, 0.9086], ["H", "4g", 0.4139, 0.0805, 0.1753], ["H", "4g", 0.4268, 0.3235, 0.0723], ["Co", "2e", 0, 0.1884, 0.25], ["C", "4g", 0.1417, 0.2642, 0.4665], ["C", "4g", 0.1893, 0.0775, 0.4511], ["C", "4g", 0.1921, 0.3239, 0.5549], ["C", "4g", 0.2, 0.1554, 0.8522], ["C", "4g", 0.2897, 0.2008, 0.6312], ["C", "4g", 0.2918, 0.0464, 0.0284], ["C", "4g", 0.302, 0.2843, 0.9249], ["C", "4g", 0.3387, 0.0184, 0.6182], ["C", "4g", 0.3468, 0.2303, 0.0131], ["Cl", "4g", 0.2517, 0.3688, 0.254]], "relaxed_in": "r²SCAN+rVV10", "starting_structure": "a measured one from the Crystallography Open Database"}, "values": {"magnetic_order": "antiferromagnetic", "kind_of_order_is_decided_in_this_method": true, "net_moment_μB_per_formula_unit": 0.0, "site_moments_μB": {"Co": [2.41, -2.41], "Cl": [0.08, -0.08]}, "list_of_orders": [{"order": "the ground state's order (spins opposed in all of the Co–Co pairs at 7.00 Å, all at 7.44 Å and all at 8.52 Å)", "energy_meV_per_magnetic_atom": -1.0}, {"order": "spins opposed in all of the Co–Co pairs at 7.00 Å, all at 7.44 Å and half at 8.52 Å", "energy_meV_per_magnetic_atom": -1.0}, {"order": "spins opposed in all of the Co–Co pairs at 7.00 Å, all at 7.44 Å and none at 8.52 Å", "energy_meV_per_magnetic_atom": -1.0}, {"order": "spins opposed in none of the Co–Co pairs at 7.00 Å, all at 7.44 Å and all at 8.52 Å", "energy_meV_per_magnetic_atom": -0.9}, {"order": "parallel spins", "energy_meV_per_magnetic_atom": 0}]}, "ground_state": {"method": "r²SCAN+rVV10", "program": "dft", "energy_above_hull_meV_per_atom": 187}, "notes_on_the_results": {"notes": ["By their coarse meshes of k-points, the list's energies can be several meV off.", "Its volume ends 6% smaller than in the measured structure from which it began. The calculation leaves out thermal and zero-point expansion.", "Spins are opposed in all of the Co–Co pairs at 7.00 Å and in all at 7.44 Å. The spins form (110) layers 1.8 to 3.0 Å apart, two up and two down. With its spins parallel, the net moment is 3.00 μB per formula unit, which counts the spin outside the spheres too. The spins lie 7.0 Å or more apart and hardly couple, so they would be paramagnetic at all but the lowest temperatures.", "This is the lowest state found from 13 collinear starts. The list's distances and energies, per Co, are from rougher runs with fewer k-points, on the structure relaxed from parallel spins. With the full k-points, and relaxed only where that promised a gain, this state lies 1.0 meV per Co below parallel spins. Relaxing this order promised next to no gain, so its structure is the one to which the parallel start relaxed. The list leaves out further states, from −0.9 up."]}}